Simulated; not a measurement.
{"formula": "AgPb2US5", "space_group": "Cmc2_1", "property": "refractive index and optical absorption", "method": {"name": "r²SCAN+rVV10 by independent particles, moved to HSE06's gap, without excitons, local fields, phonons or spin–orbit coupling", "program": "dft", "known_error": "We have no test on magnets, and in our tests on 54 other crystals with direct gaps over 1.2 eV, it missed the refractive index measured below the gap by 3% on average."}, "notes": ["In a magnet one shift for all transitions is crude, and those within an ion's own shell, which colour many such crystals, are missing. With Pb and uranium, spin–orbit coupling could lower the edge by anything from almost nothing to about 1.2 eV, and no value from this spectrum is corrected for that. If p, d or f levels of Pb and uranium form a band edge, spin–orbit coupling mixes them, which can brighten a weak or forbidden transition, though not one that parity forbids, and can shrink the spread between polarisations. r²SCAN+rVV10 misplaces the f levels of uranium, so the transitions from or to them are unreliable.", "Spin–orbit coupling, which is left out, splits a partly filled f shell, and may change the gap and this spectrum markedly.", "The onsets share the error of HSE06's gap. We have no test on such magnets, and in our tests on four magnetic dioxides of actinides HSE06 missed the measured gap by 0.3 eV on average.", "The remaining notes are on the crystal's structure and ground state.", "A partly filled 5f shell has several states in r²SCAN, and a calculation can end in one that is up to 0.1 eV per atom above the lowest, with another gap and another ranking of the magnetic orders.", "The ground state's moments on uranium are the spins alone, without the orbital moments that spin–orbit coupling brings. The real moments on uranium, and their order, may be quite different, or they may vanish.", "r²SCAN puts the filled 5f levels of uranium too high and the empty ones too low, so the real gap may be much wider than r²SCAN's.", "With spin–orbit coupling a gap in r²SCAN+rVV10 is usually too narrow, so it needn't be nearer the real one than the gap without.", "r²SCAN+rVV10 can choose the wrong magnetic order, or give one to a crystal that really has none."], "caution": "Some of these results are doubtful; see the notes after them.", "structure": {"cell": {"a": 4.033, "b": 17.227, "c": 12.741}, "sites": [["Ag", "4a", 0, 0.0665, 0], ["Pb", "4a", 0, 0.3916, 0.1498], ["Pb", "4a", 0, 0.407, 0.7929], ["U", "4a", 0, 0.2833, 0.4217], ["S", "4a", 0, 0.0004, 0.171], ["S", "4a", 0, 0.1325, 0.4448], ["S", "4a", 0, 0.2108, 0.0552], ["S", "4a", 0, 0.2319, 0.7854], ["S", "4a", 0, 0.4304, 0.3811]], "relaxed_in": "r²SCAN+rVV10", "starting_structure": "a calculated one from the Alexandria database"}, "values": {"refractive_index_at_long_wavelengths": 2.94, "electronic_permittivity": 8.63, "refractive_index_at_589_nm": 3.4, "refractive_index_at_589_nm_by_polarisation": {"along a": 3.47, "along b": 3.6, "along c": 3.12}, "birefringence_at_long_wavelengths": 0.288, "birefringence_at_589_nm": 0.48, "abbe_number": null, "onset_of_direct_absorption_at_1_per_μm_eV": 1.85, "onset_above_band_gap_eV": 0.31, "onset_of_direct_absorption_at_10_per_μm_eV": 2.44, "direct_absorption_at_589_nm_per_μm": 2.6, "efficiency_of_an_ideal_solar_cell_0.5_μm_thick_by_direct_absorption_percent": 21.8}, "ground_state": {"method": "r²SCAN+rVV10", "program": "dft", "energy_above_hull_meV_per_atom": 11, "magnetic_order": "antiferromagnetic"}, "notes_on_the_results": {"notes": ["Every transition is moved up by 0.75 eV, which makes the least direct gap 1.64 eV, as in HSE06. The band gap in HSE06 is 1.55 eV, and without phonons nothing is absorbed between the two.", "The transition across r²SCAN+rVV10's least direct gap is forbidden or nearly so: its Kane energy 2|p|²/m is under 0.01 eV. The first transition at that point whose mean Kane energy is 1 eV or more lies 1.59 eV higher.", "Some polarisation reaches 1 per μm at 1.77 eV, and at 2.06 eV all of them do, a spread of 0.29 eV. By axis, it is first reached at 1.78 eV along a, 1.83 eV along b and 2.06 eV along c.", "Up to 9 eV, the mean ε₂, smoothed by 0.1 eV, has a peak of 14 at 4.7 eV.", "Light of 589 nm lies above the direct gap, so the index there is the real part of a complex one, which we haven't tested and which can change fast with the wavelength. The mean index rises by 0.2713 from 656 to 486 nm, for an Abbe number of 8.9, which doesn't count, since the crystal absorbs at or near those wavelengths.", "Sunlight (AM1.5G) offers 27.4 mA/cm² above the band gap of 1.55 eV, of which a film 500 nm thick on a mirror, with no reflection at its front, absorbs 19.1 by direct transitions. With only the radiative loss of a perfect absorber with that gap, a film's efficiency would be 21.8%.", "The order of its spins splits polarisations that the given structure makes alike, so the spread of the onsets is unsure, and the birefringence may owe something to that order.", "The remaining notes are on the crystal's structure and ground state.", "The ground state's band edges weren't searched for again with spin–orbit coupling, so its gap with that may be too wide."]}, "run_times": {"this_property": ["HSE06 single point with band energies, 2 runs (36 atoms, 8 k-points, bands at 6 k-points, spin-polarised): 25 to 33 min each on 32 vCPUs (Intel Xeon).", "PBEsol+U single point, 2 runs (36 atoms, 4 k-points, spin-polarised): 1.9 to 14 min each on 4 vCPUs (Intel Xeon).", "PBEsol+U search for the lowest filling of the orbitals (36 atoms, 4 k-points, spin-polarised, light settings): 3.3 min on 4 vCPUs (Intel Xeon).", "r²SCAN+rVV10 single point with independent-particle optics, 2 runs (36 atoms, 72 k-points, spin-polarised): 13 min (1 k-point for the optics, 101 empty bands) and 2.5 h (209 empty bands, k·p interpolation between the k-points) on 16 vCPUs (Intel Xeon).", "Together these used 76 vCPU-hours."]}}